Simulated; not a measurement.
{"step": "SiCl2F2* → SiClF2* + Cl*", "face": "C54-TiSi₂(131)", "about": "Part of a network of reactions for the thermal atomic layer deposition of TiSi2 on itself. The slab was cut from the crystal at rev-vdW-DF2's lattice (a = 4.805, b = 8.267, c = 8.541 Å), and is 7.5 Å thick, with its lowest 50% of atoms held and Si and Ti outermost. In rev-vdW-DF2 its surface energy is 10% above that of the lowest face that was tried, (111), at chemical potentials midway between those of the film's equilibria with its two neighbouring solids. In rev-vdW-DF2's tests of this slab with Cl, CO and an adatom, a finer k-mesh than the energies' moved an energy of adsorption by up to 0.01 eV (0.8%), a wider cell (where the site was the same) by 0.008 eV (0.5%), and more held layers by 0.01 eV (0.7%), where the percentages are of those energies' mean size. By rev-vdW-DF2's static energies this ending would take up more Si even at the film's Si-poor limit, so a lone fragment here binds to a face that would probably be partly covered. The film is taken to be this form of the crystal, though it may grow in another, or be amorphous.", "method": "Plane-wave PAW DFT in our DFT code. rev-vdW-DF2 made the structures and vibrations, from starts that learned potentials proposed, and r²SCAN+rVV10, optB88-vdW and RPBE are single points on those structures. optB88-vdW is close kin to rev-vdW-DF2, so their agreement shows little, and RPBE has no dispersion, so it binds large fragments too weakly. A star marks what is adsorbed. Each fragment is alone in its cell on a clean face, where a film that grows is crowded and rough. Energies are electronic, with no zero-point energy unless they say so. The slab is Ti24Si48, with its lowest 36 atoms held, in a cell of 1.11 nm² by 25 Å, with a dipole correction. Its k-mesh is 2×2 shifted for structures and 3×3 shifted for energies, which are extrapolated from a Gaussian smearing of 0.2 eV. Each energy had a search for lower electronic states. rev-vdW-DF2's also tested for a magnet, and the other methods have spin only where it found one. Wavenumbers are with the slab held still, so by the reduced mass the stretch of a bond to one of its atoms is too low, by up to about half where that atom is much the lighter. Reactants and products are each at their lowest found, and apart, from runs that aren't among those timed here. For a metal complex that any cycle doses, a whole silane, H2, O2, O3 and N2O, that is only among the forms in which it lands from the gas. Free molecules and solids were relaxed in rev-vdW-DF2 too, in cells and meshes of their own, and each method has one cutoff for them and the slab. Atoms count as bonded within 1.22 times the sum of their covalent radii plus 0.1 Å, and hollows of different stacking aren't told apart.", "search": "The learned potential PET-MAD began 18 scans and 40 guesses with the bonds half made, and refined the lowest, which it also tried at 24 other places. Another learned potential climbed from 32 copies of the lowest tops. DFT tried 3 of the lowest paths, and a lower one may exist. Moves between sites and conformers are taken to be faster than the step. One calculator jumped between all these structures, which is the likely cause of any warning on its trajectory's energy.", "known_errors": ["Against 15 barriers of small molecules on Ru, Rh, Ir and NiAl, derived from measurements (three are those of functionals that match molecular beams, one of them RPBE), the mean absolute error was 0.41 eV (46% of the mean size) in rev-vdW-DF2, 0.50 (55%) in r²SCAN+rVV10, 0.35 (39%) in optB88-vdW and 0.16 (18%) in RPBE. On average rev-vdW-DF2 put the 7 from the gas 0.56 eV (77%) too low, the 5 splittings on the surface 0.29 eV (31%) too low and the 3 recombinations 0.28 eV (22%) too high. In rev-vdW-DF2, 29 differences between them of over 0.2 eV (0.87 on average) were 58% off, and 86% had the right sign. So rev-vdW-DF2 missed our pass mark (0.2 eV and 25%, with differences under 50% off and 85% right in sign). RPBE met it. Trends between faces are barely tested. No measured case had a halogen, a precursor or a large ligand, or was on Mo or a silicide.", "A random 162 steps were searched again on PET-MAD alone, about three times as hard and from another seed. In rev-vdW-DF2 its top was over 0.1 eV lower (about 14% of a typical barrier) in 24, and that much higher in 11. Only 10 of the lower ones were converged saddles that lead to the products, and those were at most 0.5 eV lower.", "As a test of the program alone, VASP made r²SCAN+rVV10 single points on the same structures for 1099 steps of smaller fragments without spin. Its barriers differed from our DFT code's by a mean 0.004 eV (0.6% of their mean size), and by at most 0.03."], "outcome": "The top is a saddle that was converged on DFT's forces, with a negative curvature along its mode. DFT relaxations from its two sides gave the structures before and after it. Those could stop at 0.05 eV/Å, so either may be a shelf and no true minimum.", "top_above_the_reactants_eV": {"rev-vdW-DF2": 0.15, "r²SCAN+rVV10": 0.23, "optB88-vdW": 0.17, "RPBE": 0.34, "range": "0.19 eV, 85% of their mean size (0.08 eV without RPBE)"}, "top_above_the_free_molecule_eV": {"rev-vdW-DF2": -0.52, "r²SCAN+rVV10": -0.55, "optB88-vdW": -0.61, "RPBE": 0.35, "range": "0.96 eV, 189% of their mean size (0.09 eV without RPBE)", "signs": "differ, but only by RPBE's"}, "reaction_energy_eV": {"rev-vdW-DF2": -2.28, "r²SCAN+rVV10": -2.3, "optB88-vdW": -2.21, "RPBE": -1.92, "range": "0.38 eV, 17% of their mean size (0.09 eV without RPBE)", "signs": "agree"}, "rates": {"about": "By transition-state theory, at kT/h over the highest in free energy of the top and the two sides, with no tunnelling, diffusion or count of equivalent paths. Where two fragments meet, a constant is per site, and is to be multiplied by both coverages. The adsorbate's atoms vibrate harmonically on a rigid slab, with imaginary modes and those under 50 cm⁻¹ raised to that, which understates the entropy of what is loosely bound.", "°C": [200, 300, 400], "forward": {"rev-vdW-DF2_zero_point_change_to_the_top_eV": -0.03, "rev-vdW-DF2_prefactor_over_the_top_at_300_°C_per_s": "2.4e+12", "log10_rate_constant_per_s": {"rev-vdW-DF2": [11.0, 11.3, 11.4], "r²SCAN+rVV10": [10.2, 10.6, 10.9], "optB88-vdW": [10.9, 11.1, 11.4], "RPBE": [9.1, 9.7, 10.1], "range": [1.9, 1.6, 1.3], "range_without_RPBE": [0.8, 0.7, 0.5]}}, "backward": {"rev-vdW-DF2_zero_point_change_to_the_top_eV": 0.02, "rev-vdW-DF2_prefactor_over_the_top_at_300_°C_per_s": "4.7e+12", "log10_rate_constant_per_s": {"rev-vdW-DF2": [-13.4, -8.9, -5.7], "r²SCAN+rVV10": [-14.4, -9.7, -6.4], "optB88-vdW": [-12.9, -8.4, -5.3], "RPBE": [-11.6, -7.4, -4.4], "range": [2.8, 2.3, 2.0], "range_without_RPBE": [1.5, 1.3, 1.1]}}, "from_the_gas": {"about": "Of an ideal gas that is trapped at every collision, and then either leaves or takes this step, on 15 sites a nm².", "collisions_per_site_and_s_at_10_Pa": [6900.0, 6300.0, 5800.0], "log10_chance_per_collision": {"rev-vdW-DF2": [0.0, -0.2, -0.4], "r²SCAN+rVV10": [0.0, -0.1, -0.3], "optB88-vdW": [0.0, 0.0, -0.1], "RPBE": [-8.2, -7.3, -6.7], "range": [8.2, 7.3, 6.6], "range_without_RPBE": [0.0, 0.2, 0.3]}}}, "in_rev-vdW-DF2": {"apart": {"SiCl2F2*": "F to 1 Ti", "Cl*": "Cl to 1 Ti", "SiClF2*": "F to 1 Ti; Si to 3 Si and 2 Ti; Cl to 1 Ti"}, "along_the_path": {"before": {"eV_against_the_top_on_the_structures_mesh": -0.11, "parting_Si2–Cl5_Å": 2.05, "bonded": "F to 1 Ti; Cl to 1 Ti"}, "top": {"eV_against_the_top_on_the_structures_mesh": 0.0, "parting_Si2–Cl5_Å": 2.12, "bonded": "F to 1 Ti; Cl to 1 Ti"}, "after": {"eV_against_the_top_on_the_structures_mesh": -1.65, "parting_Si2–Cl5_Å": 4.47, "bonded": "Si to 1 Si and 1 Ti; F to 1 Ti; Cl to 1 Ti"}}, "at_the_top": {"bonds_to_the_slab_Å": {"F3–Ti(s)": [2.22], "Cl5–Ti(s)": [2.67]}, "own_bonds_Å": {"F1–Si2": 1.59, "Si2–F3": 1.65, "Si2–Cl4": 2.03, "Si2–Cl5": 2.12}, "bader_charge_e": -0.25, "bader_charges_e": {"F1": -0.83, "Si2": 2.93, "F3": -0.88, "Cl4": -0.72, "Cl5": -0.74}, "work_function_eV": {"clean": 4.38, "with_it": 4.44}, "d_band_centre_of_the_bonded_atoms_when_clean_eV": 0.95, "largest_move_of_a_slab_atom_Å": 0.09, "wavenumbers_cm-1": "96i 34 42 50 74 115 133 166 195 282 311 420 569 722 859", "structure_Å": "F1 0.00 0.00 4.27; Si2 -0.61 0.58 2.92; F3 0.82 0.80 2.13; Cl4 -1.58 2.26 3.52; Cl5 -1.79 -1.11 2.42; Ti(s) 1.33 1.07 -0.01; Ti(s) -2.29 -2.12 0.00"}}, "notes": ["SiCl2F2* is taken as it lands from the gas, with no full bond from its Si to the slab. A form with one may be much lower, and may be the one in which it lands on another face."], "run_times": ["a search for a fragment's poses with the learned potential PET-MAD (77 atoms): 487 s on 16 vCPUs (Intel Xeon).", "a search for a step's saddles with the learned potential PET-MAD (77 atoms): 1,371 s on 16 vCPUs (Intel Xeon).", "rev-vdW-DF2 search for a saddle and its ends in our DFT code, with the learned potential PET-MAD choosing the steps, 2 runs (77 atoms): 505 to 555 s each on 16 vCPUs (AMD EPYC, Intel Xeon).", "rev-vdW-DF2 relaxation of a slab in our DFT code (72 atoms): 31 s on 16 vCPUs (AMD EPYC).", "rev-vdW-DF2 single point on a slab in our DFT code, with a search for lower electronic states, 3 runs (72 to 77 atoms): 14 to 592 s each on 16 vCPUs (AMD EPYC, Intel Xeon).", "r²SCAN+rVV10 single point on a slab in our DFT code, with a search for lower electronic states, 2 runs (72 to 77 atoms): 104 to 202 s each on 16 vCPUs (AMD EPYC, Intel Xeon).", "optB88-vdW single point on a slab in our DFT code, with a search for lower electronic states, 2 runs (72 to 77 atoms): 31 to 52 s each on 16 vCPUs (AMD EPYC).", "RPBE single point on a slab in our DFT code, with a search for lower electronic states, 2 runs (72 to 77 atoms): 37 to 40 s each on 16 vCPUs (AMD EPYC, Intel Xeon).", "searches for saddles and their ends with a learned potential, and not DFT (77 atoms): 27 s on one shared H100.", "rev-vdW-DF2 force constants of an adsorbate by finite differences in our DFT code (77 atoms): 750 s on 16 vCPUs (Intel Xeon)."]}